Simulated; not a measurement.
{"material": "amorphous Hf₇₆Al₁₄Si₅Zr₅ oxynitride with 33% N", "nominal_atomic_percent": {"Al": 5.27, "Hf": 28.61, "N": 20.58, "O": 41.78, "Si": 1.88, "Zr": 1.88}, "how_its_cells_were_made": "The learned potential PET-MAD-S 1.6 cooled 6 melts of about 100 atoms (starting temperature 4300 to 4500 K) at 95 to 290 K/ps, with its pressure corrected to DFT's, to 45% of their starting temperature, and then to 300 K in a few ps. VASP, in r²SCAN+rVV10 without spin, then relaxed each glass's atoms and volume at 0 K. Springs kept the hot anions from pairing. So fast a quench leaves more disorder than a real glass has, and the composition may really crystallise or unmix.", "cell": "Number 6 of 6. One cell's values scatter about the glass's.", "atoms_in_the_cell": {"Al": 5, "Hf": 29, "N": 21, "O": 42, "Si": 2, "Zr": 2}, "structure": {"method": "A learned potential's quench, last relaxed in r²SCAN+rVV10 by our DFT code.", "cubic_cell_side_angstrom": 10.766, "positions_angstrom": {"Al": [[8.19, 2.91, 1.0], [10.05, 0.6, 4.12], [0.48, 0.66, 9.55], [4.0, 7.27, 5.64], [6.31, 2.16, 6.21]], "Hf": [[1.12, 2.59, 5.98], [1.07, 6.0, 5.96], [10.76, 9.61, 6.52], [6.27, 8.14, 10.72], [8.95, 1.31, 7.27], [6.37, 6.23, 3.53], [4.36, 8.64, 2.6], [2.31, 2.87, 9.53], [8.54, 4.26, 7.83], [1.89, 1.43, 2.32], [4.34, 0.42, 4.55], [7.47, 9.74, 4.69], [6.6, 1.52, 9.69], [3.7, 3.61, 4.2], [1.37, 8.48, 3.88], [4.62, 3.18, 1.3], [1.29, 8.68, 0.78], [5.75, 10.02, 7.37], [9.32, 10.52, 1.4], [4.61, 3.97, 7.58], [3.14, 7.67, 8.46], [10.55, 6.44, 8.8], [6.29, 6.92, 7.33], [6.51, 1.01, 2.32], [8.85, 9.48, 9.22], [5.96, 5.16, 10.23], [9.41, 3.81, 3.34], [2.49, 5.49, 1.42], [3.66, 10.76, 10.7]], "N": [[6.53, 3.39, 0.35], [2.38, 7.06, 4.97], [9.81, 3.81, 1.38], [9.15, 10.71, 5.68], [10.68, 7.84, 5.34], [4.61, 8.28, 7.08], [2.39, 7.5, 2.08], [2.36, 0.7, 9.11], [5.74, 10.15, 3.27], [4.25, 5.18, 0.79], [8.02, 1.05, 0.56], [8.18, 8.93, 0.52], [6.54, 4.98, 8.22], [4.78, 2.01, 3.09], [10.17, 0.06, 8.24], [6.21, 0.44, 5.65], [9.68, 4.72, 9.5], [1.66, 6.35, 7.98], [9.58, 5.86, 7.01], [0.41, 2.34, 10.16], [2.37, 10.37, 1.58]], "O": [[9.92, 8.28, 8.12], [7.1, 8.3, 8.81], [0.63, 10.25, 4.5], [4.89, 3.08, 5.73], [2.99, 2.02, 0.6], [7.53, 0.07, 8.33], [2.54, 3.75, 2.47], [5.04, 7.53, 4.26], [8.02, 7.99, 3.67], [4.46, 5.8, 6.64], [7.42, 6.37, 0.2], [10.75, 0.91, 2.36], [2.54, 1.73, 4.31], [7.87, 2.91, 6.2], [5.08, 4.73, 3.32], [8.44, 0.13, 3.2], [10.66, 10.11, 10.64], [5.9, 7.38, 1.91], [8.22, 2.46, 8.88], [3.9, 0.21, 6.72], [3.23, 9.55, 4.13], [10.33, 2.88, 7.13], [4.24, 3.7, 9.55], [5.19, 10.58, 9.25], [8.33, 5.62, 3.04], [1.35, 0.71, 6.59], [10.47, 2.35, 4.43], [1.39, 4.63, 10.67], [7.02, 6.11, 5.52], [10.56, 7.22, 0.08], [4.94, 6.97, 9.47], [4.81, 9.25, 0.71], [2.62, 8.77, 10.03], [7.8, 2.7, 2.82], [10.48, 8.63, 2.27], [1.99, 9.25, 7.47], [2.59, 3.12, 7.56], [5.73, 2.22, 7.9], [10.42, 5.19, 4.49], [7.12, 8.66, 6.33], [5.3, 1.15, 0.61], [2.07, 4.25, 5.31]], "Si": [[2.51, 0.05, 7.53], [10.6, 3.86, 10.62]], "Zr": [[9.04, 6.63, 5.07], [8.96, 7.26, 1.45]]}}, "density": {"method": "The volume that VASP's r²SCAN+rVV10 gave after the learned potential's quench.", "known_error": "It was 4% from the measured density (root mean square) in 45 oxide glasses and dense films.", "g_per_cm3": 8.67}, "thermal_conductivity": {"method": "Calculated by the harmonic theory of Allen and Feldman, in r²SCAN+rVV10 without spin, by our plane-wave PAW DFT code. That relaxed the cell's atoms again at its volume, to 0.003 eV/Å, and found its force constants by perturbation theory, at 500 eV and Γ. They were interpolated to 4×4×4 wavevectors, with the long-ranged forces of the Born charges. A mode's diffusivity sums its couplings to the others by the heat flux, and we gave that sum's delta function a Gaussian's standard deviation of 1.2 meV, which is four spacings of the lower half of the modes. The modes have Bose–Einstein statistics, and the structure is frozen at every temperature. Anharmonicity, the long free paths of sound waves, any electrons' heat and a film's interfaces are left out.", "known_error": "It usually reads low, and it failed its check on films. For about 55 bulk oxide glasses at room temperature, it gave a median 0.8 of the measured value, and 0.65 to 1.1 for eight in ten. About a quarter of those were measured as diffusivities, which we multiplied by our own heat capacities. For 19 oxide and nitride films the median was 0.8 too, but that range was 0.5 to 1.6, and it predicted the changes between one laboratory's films no better than assuming none. In–Zn and In–Ga–Zn oxides read 0.45 to 0.75, and no oxide of Hf or Zr could be checked. Other temperatures are nearly unchecked, and the cold values can be much lower still, as Si₃N₄'s was at 100 K.", "at_300_k_w_per_m_k": 0.789, "along_x_y_and_z_at_300_k_w_per_m_k": [0.786, 0.783, 0.799], "by_temperature_w_per_m_k": {"100 K": 0.387, "150 K": 0.532, "200 K": 0.644, "250 K": 0.728, "300 K": 0.789, "400 K": 0.867, "500 K": 0.911, "600 K": 0.938}}, "dielectric_response": {"method": "Perturbation theory in r²SCAN+rVV10 by our DFT code, on a shifted 2×2×2 mesh, with the ions' part from the harmonic modes at Γ. One soft mode can dominate that part in a cell.", "known_error": "These weren't themselves checked against measurements. In 356 oxide cells both constants were a median 2% above those of a method in VASP, whose static constant erred by about 25% against measured oxides. That one was 1.6 to 1.8 times too high for five of nine films with much La or Zr, and only 0.4 to 0.6 of the four highest measured constants, those of Nb₂O₅, SrTa₂O₆, LaLuO₃ and a bismuth borate.", "electronic_dielectric_constant": 5.17, "static_dielectric_constant": 19.9, "mean_born_charges_e": {"Al": 2.89, "Hf": 4.87, "N": -3.06, "O": -2.58, "Si": 3.63, "Zr": 4.94}}, "notes_on_the_results": {"remarks": ["1 of the 6 melts showed Bragg peaks at first, and ended amorphous only when cooled again, faster."]}, "run_times": ["r²SCAN+rVV10 relaxation, perturbation theory with a field and Allen–Feldman sums in our DFT code (101 atoms): 979 s on 16 vCPUs (Intel Xeon)."]}